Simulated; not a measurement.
{"formula": "Fe2NiP", "space_group": "I-4", "property": "magnetic ground state among collinear orders", "method": {"name": "r²SCAN", "program": "dft", "known_error": "On metals of V to Ni other than oxides and halides in our tests, it told rightly whether a magnet has a net moment or is an antiferromagnet in 82 of 96, made strong magnets' net moments 14% too large on average, and gave moments to 13 of 22 that have no magnetic order. Its competing phases and elements may have used any of our builds. Put on one zero, their energies agreed within 0.13 meV per atom in nine of ten, but about one magnetic run in fifty ended in another state."}, "notes": ["The moments are spins alone, and a site's is that within a sphere whose radius is about 0.4 of its atom's shortest bond.", "A label such as Fe1 counts that element's sites, in the structure's order.", "Moments that are too large can reverse the polarisation's sign, as they do in iron.", "A crystal with this formula and space group has been made, but this one began from another, predicted structure, and needn't have the same arrangement of atoms.", "r²SCAN puts the magnetic metals Cr, Fe and Co too low in energy beside many of their compounds, so one that has been made can seem unstable, most of all where that element is among its competing phases.", "In our tests r²SCAN made most magnetic metals' net moments too large, a few by over half. A weak moment can be several times too large, and even a large one may not be real."], "caution": "Some of these results are doubtful; see the notes after them.", "values": {"magnetic_order": "ferromagnetic", "kind_of_order_is_decided_in_this_method": true, "net_moment_μB_per_formula_unit": 4.91, "magnetisation_T": 1.27, "site_moments_μB": {"Fe1": 2.66, "Fe2": 2.45, "P": -0.06}, "spin_polarisation_at_fermi_level_percent": -37, "list_of_orders": [{"order": "parallel spins", "energy_meV_per_magnetic_atom": 0}, {"order": "spins opposed in none of the Fe1–Fe1 pairs at 2.39 Å, none of the Fe1–Fe2 pairs at 2.50 Å, all of the Fe2–Fe2 pairs at 2.56 Å and none of the Fe1–Fe1 pairs at 2.57 Å", "energy_meV_per_magnetic_atom": 122}, {"order": "spins opposed in none of the Fe1–Fe1 pairs at 2.39 Å, half of the Fe1–Fe2 pairs at 2.50 Å, half of the Fe2–Fe2 pairs at 2.56 Å and half of the Fe1–Fe1 pairs at 2.57 Å", "energy_meV_per_magnetic_atom": 131}, {"order": "spins opposed in all of the Fe1–Fe1 pairs at 2.39 Å, none of the Fe1–Fe2 pairs at 2.50 Å, all of the Fe2–Fe2 pairs at 2.56 Å and half of the Fe1–Fe1 pairs at 2.57 Å", "energy_meV_per_magnetic_atom": 249}]}, "structure": {"cell": {"a": 9.079, "c": 4.375}, "sites": [["Fe", "8g", 0.0841, 0.1012, 0.2211], ["Fe", "8g", 0.1849, 0.2157, 0.7442], ["Ni", "8g", 0.021, 0.6368, 0.0079], ["P", "8g", 0.0309, 0.7096, 0.5103]], "relaxed_in": "r²SCAN", "starting_structure": "a calculated one from the Alexandria database"}, "ground_state": {"method": "r²SCAN", "program": "dft", "energy_above_hull_meV_per_atom": 26}, "notes_on_the_results": {"notes": ["By their coarse meshes of k-points, the list's energies can be several meV off.", "The polarisation is averaged over about 0.1 eV, and is negative since it favours the minority spin.", "Another structure of this formula, one from the Materials Project in space group I-4 too but with its atoms arranged differently, lies 7 meV per atom below the crystal.", "This is the lowest state found from 11 collinear starts. The list's distances and energies, per Fe, are from rougher runs with fewer k-points, on the structure relaxed from parallel spins. With the two compared states relaxed and with the full k-points, the best other state lies 62 meV per Fe higher. The list leaves out further states, from +139 up.", "The best other state, which lay at +122 meV per Fe in the rougher runs, has relaxed into a structure that differs from the ground state's by a strain of up to 2.9% and shifts of up to 0.27 Å. A start with parallel spins that is relaxed from there reaches no clearly lower form."]}}